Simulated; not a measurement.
{"film": "amorphous In–Ga–Zn oxide (In:Ga:Zn = 5:1:3)", "defect": "one added H", "series": "Added H atoms in amorphous In–Ga–Zn oxide (In:Ga:Zn = 5:1:3), from site to site", "method": "Plane-wave PAW DFT in our DFT code, at the one k-point (¼, ¼, ¼) and at the film's own fixed lattice. r²SCAN found the structures, with the middle of a smooth cutoff at 330 eV in the searches and then at 540 eV. HSE06, DD-PBE0 and HISS are single points at those structures, at 510 eV. DD-PBE0 has 1/ε∞ = 0.255 of exact exchange, by the film's calculated ε∞, and HISS is a double range-separated hybrid. An even number of electrons was relaxed without spin, and then tested for a lower magnetic state in r²SCAN, but in the hybrids only at saddles with a narrow gap. \"HSE06, relaxed\" is no single point, but has each structure converged again in HSE06. At each charge DFT relaxed starting structures about the site, and for a full shell that stayed there a learned potential proposed more. The lowest form at the site was taken, which needn't be the lowest in the cell. Where hops were searched, it then settled, step by step, into any lower minimum that it reaches with its electrons kept, either over less than 0.2 eV or, if that minimum is no hop away, by a way no higher than its lowest hop. Values are for the settled form unless they say otherwise. H was searched throughout one sphere, of radius 3.5 Å about an O, so its forms lie at different places. At +1 it's a hydroxyl. At −1 it was searched as H⁻ on metal, and separately as a hydroxyl beside two electrons that metals trap within 4.2 Å of the H, and a level takes the lower of those in each method unless it says otherwise. That second search mostly began by drawing two metals together as the O between them made way. It had no learned potential, hops or settling, so how fast its form arises is unknown, and charge 0 wasn't started from it. A formation energy has the Fermi level at the conduction edge, counts O from ½O₂ and H from ½H₂ at rest, and has Kumagai and Oba's correction for a charge's images. A level (q/q′) is the Fermi level at which those charges tie. Levels are counted from the same method's conduction edge in the perfect cell, with its atoms at rest, so a negative one is in the gap and a positive one in the band. That edge is at Γ, from a 2×2×2 mesh. Electrons that spread over more than a quarter of the atoms are the band's, and give no value. Atoms' shares and charges, lengths and harmonic wavenumbers are r²SCAN's. A free energy adds the ideal gas and three modes for each atom that comes or goes, and no other change in the film's vibrations or edges. To see whether the glass itself had relaxed, each full shell's form was undone, with any missing O put back in the best of up to 25 holes. A form one hop away wasn't, and may include such a gain. It's the end of one of the lowest few hops, and others may end lower. In, Ga and Zn count as bonded to O within 2.65, 2.35 and 2.5 Å, and to H within 2.45, 2.2 and 2.25. A bond to O is broken or made if it passes that by 0.15 Å on both sides. Coordinates are in Å from the O, the vacant site, the H or the middle of two H.", "film's_making": "The film is modelled by 6 cubic, periodic and stoichiometric cells of 168 atoms, with no surface and no hydrogen of their own. A learned potential cooled each from a melt, at 10 K/ps from 1,900 to 700 K, at no pressure. 2 more of this film's cells were dropped for beginning to crystallise. r²SCAN relaxed the cells to zero pressure, though a cube keeps a shear stress of about 1 GPa, and aged them: it put a vacancy (neutral, and +2) or a proton at each O, or a hydride beside each metal atom, relaxed, undid that and relaxed again, and kept any form that was over 0.04 eV lower with no O–O or metal–metal bond. A wider search can still find lower ones. A sputtered or ALD film isn't made so, and its structure may differ.", "known_errors": "At 34 sites r²SCAN's search was repeated with twice the effort and another seed. Of their 60 forms, 49 kept their energy within 0.05 eV. Seven came out lower, by up to 0.4 eV (about 30% of r²SCAN's gap), and four higher, by up to 0.75. Forms in five compositions were relaxed again in cells eight times as large, in r²SCAN at the lower cutoff and with no new search. Some bare vacancies then gave their electrons to the band, and fell by 0.4 to 1.5 eV (30% of r²SCAN's gap or more), so the small cell can hold forms that a film wouldn't. They were all three neutral ones whose filled level lay within 0.3 eV of the conduction edge, three of 13 from there to 0.7, and seven of nine at +1 within 0.6, but none of 13 deeper forms. With electrons kept at the defect, 39 levels moved by 0.05 eV (root mean square; 4% of that gap), and 81 formation energies by 0.06, but 20 others, in which more than five atoms move over 0.5 Å, by 0.18 (15%). At the same structures, 16 r²SCAN levels differed in VASP by 0.04 eV, and 40 formation energies by 0.07 (root mean squares; 3 and 5% of the gap). From each method's conduction edge, 29 levels lay on average 0.57 eV higher in r²SCAN than in the RPA with G₀W₀'s edge, and 0.40 higher in HSE06 (19 and 14% of G₀W₀'s gap). DD-PBE0's and HISS's differed from the RPA's by 2 and 5% of it (root mean squares), though their gaps are 17% wider. Those tests were made before the hydroxyl was searched at −1. With about twice the starts its energy stayed within 0.05 eV at 17 of 24 sites, fell at six, by up to 0.3 eV (about 25% of r²SCAN's gap), and rose at one, by 0.4. A site then also starts from the whole cell's other minima, which lowered about one in eight, by a median of 0.3 eV and up to 1.2. Others may be missed by as much. In cells eight times as large, 20 forms with two electrons trapped beside one H were relaxed again too. Five of the nine whose filled level lay over r²SCAN's conduction edge or within 0.3 eV of it gave them to the band, but none of 11 deeper ones. With their electrons kept, their levels moved by 0.05 eV (root mean square; 3% of r²SCAN's gap). With the hydroxyl, 13 r²SCAN levels differed in VASP by 0.02 eV (2% of the gap), and 11 lay on average 0.57 eV over the RPA's, HSE06's 0.36 over, DD-PBE0's 0.04 under and HISS's 0.06 over (19, 12, 1 and 2% of G₀W₀'s gap). The correction for images puts its whole charge at the H, which by a model of two point charges lowers its level by about 0.02 eV.", "lab_check": "We found no measured thermodynamic level or formation energy of this defect in an amorphous film, so those and their trends with composition are unchecked. r²SCAN and HSE06 make H a shallow donor in crystalline ZnO, In₂O₃ and β-Ga₂O₃, as H or muonium is observed to be, while DD-PBE0 and HISS put its (+1/−1) level 0.3 eV under β-Ga₂O₃'s conduction edge. In dense amorphous InGaZnO₄ each method makes the lowest H⁺ stabler than the lowest H⁻ up to the conduction edge, in all eight cells, and in HSE06 no neutral atom was stable at any of 58 sites, as measured carriers and muons imply. A hydroxyl beside two trapped electrons, which was searched after that check, is stabler than the cell's lowest H⁺ at the edge in one of them in DD-PBE0 and HISS, and in none in r²SCAN or HSE06. With no bar set, H⁻'s filled level there (at the 50 or so sites where it stood out from the valence band) was on average 27% shallower in HSE06 than a measured state that grows with H but may be OH's, and 3 to 6% deeper in HISS and DD-PBE0. Five of hydrogen's harmonic wavenumbers in crystalline ZnO and In₂O₃ were 5.3% from measured ones in r²SCAN (root mean square, with the stretches' anharmonicity taken out), which just misses our bar of 5%. HSE06's gap of amorphous InGaZnO₄ is 21% under measured ones, and DD-PBE0's and HISS's are 8 to 9% over.", "cell": {"atoms": "In40 Ga8 Zn24 O96", "side_Å": 13.02, "film's_density_g/cm³": 6.31}, "site": "cell 4, site 115, an O that was chosen at random, apart from its cell's others", "cell's_gap_eV": {"r²SCAN": 1.19, "HSE06": 2.26, "DD-PBE0": 3.0, "HISS": 3.17, "HSE06, relaxed": 2.32}, "calculated_static_permittivity_in_the_correction": 14.3, "charges": [{"charge": "+1", "starting_structures": "54, of which 10 went to another place or bonding", "hydrogen_is": "a hydroxyl", "hydrogen": [{"nearest_O_Å": 0.997, "next_O_Å": 1.74, "between_those_O_Å": 2.73, "nearest_O's_metals": "Zn at 1.96 Å (4 O), In at 2.20 Å (6 O), In at 2.63 Å (6 O)", "Bader_charge_e": 0.62}], "from_the_chosen_site_Å": 1.62, "film's_change": {"furthest_move": "O by 0.65 Å", "move_over_0.5_Å": "1 O", "bonds_broken": "1 In–O and 1 Zn–O", "bonds_made": "1 In–O"}, "atoms_within_3.5_Å_xyz": "H 0.00 0.00 0.00; O 0.39 0.36 -0.84; O -0.69 -0.80 1.38; O -1.40 -1.47 -1.22; Zn 0.93 2.16 -0.28; In 0.74 -1.58 -1.81; O -2.33 1.36 0.10; In -2.03 0.47 -1.85; In -1.23 -2.74 0.53; In -1.94 0.55 2.30; O 0.93 2.49 1.64; In 0.50 -1.45 3.00; O 0.62 -3.37 -0.37; O 2.29 -0.39 2.55", "H's_wavenumbers_cm⁻¹": [3104, 1241, 918], "formation_energy_eV": {"r²SCAN": -1.49, "HSE06": -1.34, "DD-PBE0": -1.03, "HISS": -1.05, "HSE06, relaxed": -1.31}, "of_which_the_images'_correction_in_r²SCAN_eV": 0.1, "to_add_for_a_free_energy_eV": {"for its H, against 0.05 bar of H₂": {"100 °C": 0.44, "250 °C": 0.57}}}, {"charge": "0", "searched_without": "any start from the hydroxyl beside trapped electrons, which with one electron may be a form too, and the lowest", "starting_structures": "2, of which 2 gave electrons to the conduction band", "no_form": "r²SCAN found none here, and the hybrids weren't tried."}, {"charge": "−1", "searched_as": "H⁻ on metal", "starting_structures": "45, of which 14 went to another place or bonding and 11 gave electrons to the conduction band", "hydrogen_is": "H on metal", "hydrogen": [{"nearest_O_Å": 2.379, "its_metals": "Zn at 1.66 Å (4 O), Ga at 1.70 Å (4 O)", "Bader_charge_e": -0.44}], "from_the_chosen_site_Å": 3.28, "film's_change": {"furthest_move": "O by 1.44 Å", "move_over_0.5_Å": "2 O", "bonds_broken": "1 In–O and 3 Zn–O", "bonds_made": "2 Zn–O"}, "atoms_within_3.5_Å_xyz": "H 0.00 0.00 0.00; Zn -0.99 -0.81 -1.06; Ga 0.46 1.64 0.00; O -1.31 1.77 0.90; O 0.71 -1.93 -1.40; O 2.12 1.06 0.78; O 0.77 1.58 -1.96; Zn 2.16 -0.68 1.66; O -2.59 -1.24 0.02; O 0.95 -2.10 1.77; Zn -2.71 0.28 1.12; Ga 0.80 -2.95 0.15; O -1.89 0.45 -2.38", "H's_wavenumbers_cm⁻¹": [1674, 983, 770], "highest_filled_Kohn–Sham_level_with_over_8%_on_H,_where_near_or_over_the_valence_edge_eV": {"r²SCAN": -0.65, "HSE06": -1.54, "DD-PBE0": -2.26, "HISS": -2.29, "HSE06, relaxed": -1.61}, "formation_energy_eV": {"r²SCAN": 1.57, "HSE06": 1.45, "DD-PBE0": 1.12, "HISS": 1.04, "HSE06, relaxed": 1.41}, "of_which_the_images'_correction_in_r²SCAN_eV": 0.08, "to_add_for_a_free_energy_eV": {"for its H, against 0.05 bar of H₂": {"100 °C": 0.33}}}, {"charge": "−1", "searched_as": "a hydroxyl beside two trapped electrons", "starting_structures": "91, of which 70 gave electrons to the conduction band, 11 went to another place or bonding and 2 trapped their charge elsewhere in the film", "hydrogen_is": "a hydroxyl", "hydrogen": [{"nearest_O_Å": 1.006, "next_O_Å": 1.66, "between_those_O_Å": 2.65, "nearest_O's_metals": "Zn at 2.04 Å (4 O), In at 2.17 Å (5 O), In at 2.25 Å (6 O)", "Bader_charge_e": 0.63}], "trapped_electrons": {"of_the_highest_filled_level": "In with 3 O has 22% (and gains 0.80 e), Zn with 3 O has 14% (and gains 0.32 e)", "closest_of_those_metals": "In–Zn at 2.56 Å, against 3.45 in the perfect film"}, "from_the_chosen_site_Å": 3.19, "film's_change": {"furthest_move": "O by 2.64 Å", "move_over_0.5_Å": "5 O, 2 In, 1 Zn and 1 Ga", "bonds_broken": "8 In–O, 1 Ga–O and 3 Zn–O", "bonds_made": "4 In–O and 2 Zn–O"}, "atoms_within_3.5_Å_xyz": "H 0.00 0.00 0.00; O -0.37 0.67 0.65; O 0.75 -0.73 -1.29; Zn 0.73 2.34 1.06; O -1.15 -2.48 -0.06; In -2.00 1.94 -0.24; In 2.67 0.14 -0.93; In -1.20 0.04 2.56; Zn 0.86 -2.63 -0.71; In 0.21 0.46 -2.95; O 2.53 1.84 0.46; O -2.92 0.33 -1.19; O 1.69 0.08 2.76; Zn -2.97 -1.38 -0.31; O -2.72 -1.06 1.67; O -1.03 2.17 -2.46", "H's_wavenumbers_cm⁻¹": [2898, 1082, 1024], "trapped_electrons'_Kohn–Sham_level_eV": {"r²SCAN": -0.23, "HSE06": -0.8, "DD-PBE0": -1.49, "HISS": -1.29, "HSE06, relaxed": -0.91}, "formation_energy_eV": {"r²SCAN": 1.52, "HSE06": 1.27, "DD-PBE0": 0.95, "HISS": 1.0, "HSE06, relaxed": 1.23}, "of_which_the_images'_correction_in_r²SCAN_eV": 0.04, "relaxed_at_+1,_in_r²SCAN_at_the_lower_cutoff": {"over_the_form_given_at_+1_eV": 2.13, "film's_furthest_atom_from_its_first_place_Å": 2.67}}], "level_(+1/−1)_from_the_conduction_edge_eV": {"r²SCAN": 1.5, "HSE06": 1.31, "DD-PBE0": 0.99, "HISS": 1.02, "HSE06, relaxed": 1.27}, "that_level_with_each_form_at_−1_eV": {"searched as H⁻ on metal": {"r²SCAN": 1.53, "HSE06": 1.4, "DD-PBE0": 1.07, "HISS": 1.04, "HSE06, relaxed": 1.36}, "searched as a hydroxyl beside two trapped electrons": {"r²SCAN": 1.5, "HSE06": 1.31, "DD-PBE0": 0.99, "HISS": 1.02, "HSE06, relaxed": 1.27}}, "stable_charge_at_the_conduction_edge,_before_any_hop": {"r²SCAN": "+1", "HSE06": "+1", "DD-PBE0": "+1", "HISS": "+1", "HSE06, relaxed": "+1"}, "those_methods_agree_on_it": true, "notes": ["In the first form at −1, the film doesn't go back once the defect is undone, but in r²SCAN stays 0.06 eV over where it began.", "In the second form at −1, in r²SCAN, the highest filled level lies over the conduction edge or within 0.3 eV of it, so in a larger cell the band may take its electrons.", "In the second form at −1, the film doesn't go back once the defect is undone, but in r²SCAN stays 2.36 eV over where it began."], "note_on_the_runs": "A run of rough relaxations has up to four, with the time of all and the steps of the longest.", "run_times": ["rough r²SCAN relaxations of a search, in our DFT code, 30 runs (168 to 169 atoms): 66 to 690 s each on 8 vCPUs (AMD EPYC, Intel Xeon).", "relaxations with a learned potential, and not DFT, 2 runs (169 atoms): 7 to 10 s each on one shared H100.", "r²SCAN relaxation and single point, in our DFT code, 6 runs (168 to 169 atoms): 166 to 313 s each on 8 vCPUs (AMD EPYC, Intel Xeon).", "single points in HSE06, DD-PBE0, HISS, with the search for lower states, in our DFT code, 3 runs (168 to 169 atoms): 37 to 45 s each on one H200.", "HSE06 relaxation and single point, in our DFT code, 3 runs (168 to 169 atoms): 20 to 25 s each on one H200.", "r²SCAN force constants by finite differences, in our DFT code, 3 runs (169 atoms): 189 to 766 s each on 8 vCPUs (AMD EPYC, Intel Xeon).", "the molecule H₂ in each method, in our DFT code (2 atoms): 44 s on one H200.", "rough r²SCAN relaxations of a search, in our DFT code, 25 runs (168 to 169 atoms): 207 to 3,910 s each on 4 vCPUs (AMD EPYC, Intel Xeon).", "single points in HSE06, DD-PBE0, HISS, with the search for lower states, in our DFT code (169 atoms): 826 s on 16 vCPUs (AMD EPYC).", "HSE06 relaxation and single point, in our DFT code (169 atoms): 1,152 s on 16 vCPUs (Intel Xeon).", "rough r²SCAN relaxations of a search, in our DFT code (168 atoms): 12 s on one H200.", "r²SCAN relaxation and single point, in our DFT code (168 atoms): 15 s on one H200.", "single points in r²SCAN, HSE06, DD-PBE0, HISS, with the search for lower states, in our DFT code (168 atoms): 146 s on one H200.", "single points in HSE06, with the search for lower states, in our DFT code (168 atoms): 41 s on one H200."]}